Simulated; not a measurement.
{"formula": "RuOCl2", "space_group": "Immm", "property": "band gap and magnetic moments under pressure", "method": {"name": "r²SCAN+rVV10, from cells of slightly less and more volume with the shape and atoms relaxed, at 0 K", "program": "our DFT code", "known_error": "In our tests of r²SCAN on nine mostly stiff crystals without moments, the gap's dE/d ln V was on average 1.0 eV from the measured one and its dE/dP 7 meV per GPa, though a soft crystal's error per GPa can be many times that, and those tests say nothing of a magnet's slopes."}, "notes": ["Its molecules, chains or layers are only weakly bound to one another, so the modulus, and any slope per GPa, is rough.", "The remaining notes are on the crystal's structure and ground state.", "Without a U, the gap in r²SCAN+rVV10 of a compound with moments on an open d shell can be several times too narrow.", "r²SCAN+rVV10 can choose the wrong magnetic order, or give one to a crystal that really has none."], "caution": "Some of these results are doubtful; see the notes after them.", "values": {"gap_slope_with_pressure_meV_per_GPa": -24.7, "gap_slope_with_log_volume_eV": 0.71, "least_direct_gap_slope_with_log_volume_eV": 0.48, "log_moment_slope_with_log_volume": 0.21, "hydrostatic_bulk_modulus_GPa": 28.9}, "structure": {"cell": {"a": 3.533, "b": 3.662, "c": 11.233}, "sites": [["Ru", "2a", 0, 0, 0], ["O", "2d", 0.5, 0, 0.5], ["Cl", "4j", 0.5, 0, 0.1432]], "relaxed_in": "r²SCAN+rVV10", "starting_structure": "a calculated one from the Materials Project"}, "ground_state": {"method": "r²SCAN+rVV10", "program": "our DFT code", "energy_above_hull_meV_per_atom": 0, "band_gap_eV": 0.83, "magnetic_order": "antiferromagnetic"}, "repeats": [{"of": "a calculation under pressure", "report": ["This is VASP's calculation of the response to pressure, in r²SCAN+rVV10, after the crystal was relaxed again.", "Under pressure: with 2% less and more volume (steps of 0.02 in ln V), and the shape and atoms relaxed, in the same magnetic order, the pressure changes by +0.67 and −0.50 GPa, which is a bulk modulus of 29.2 GPa.", "The r²SCAN+rVV10 gap changes by −15 meV when squeezed and by +10 meV when stretched, so dE/d ln V is 0.63 eV and dE/dP is −21.8 meV per GPa.", "The least direct gap changes by −10 meV when squeezed and by +9 meV when stretched, so its dE/d ln V is 0.48 eV and its dE/dP is −16.4 meV per GPa.", "The integral of the spin density's size, which is 0.25 μB per atom, changes by −0.43% when squeezed and by +0.40% when stretched, so d ln m/d ln V is 0.21.", "To allow for noise, this repeat takes a kink 1.5 times as large as a first run would. It may leave a strained cell's shape less fully relaxed, and doesn't refine its search for the band edges."], "run_times": {"this_calculation": ["The learned potential PET-OMat, finite-difference Hessian to precondition DFT's relaxation, 4 runs (8 atoms): 7 to 8 s each on 4 vCPUs (Intel Xeon), summing to 29 s."]}}], "notes_on_the_results": {"notes": ["With 2% less and more volume (steps of 0.02 in ln V), and the shape and atoms relaxed, in the same magnetic order, the pressure changes by +0.64 and −0.51 GPa, which is a bulk modulus of 28.9 GPa. Each 1% of volume changes a by 0.03%, b by 0.04% and c by 0.93%.", "The r²SCAN+rVV10 gap changes by −15 meV when squeezed and by +14 meV when stretched, so dE/d ln V is 0.71 eV and dE/dP is −24.7 meV per GPa.", "The least direct gap changes by −10 meV when squeezed and by +9 meV when stretched, so its dE/d ln V is 0.48 eV and its dE/dP is −16.6 meV per GPa.", "The integral of the spin density's size, which is 0.25 μB per atom, changes by −0.43% when squeezed and by +0.42% when stretched, so d ln m/d ln V is 0.21.", "A slope of under 1 eV in the volume is within the method's error, so even its sign is unsure.", "The remaining notes are on the crystal's structure and ground state.", "The ground state leaves out spin–orbit coupling, which is strong on Ru, and can change or remove the moments, and with them the order and any gap."]}, "run_times": {"this_property": ["Our DFT code, r²SCAN+rVV10 relaxation in a fixed cell, 7 runs (8 atoms, 288 k-points, spin-polarised): from 9 s (2 steps) to 26 s (3 steps) on 16 vCPUs (AMD EPYC), summing to 98 s.", "Our DFT code, r²SCAN+rVV10 single point with band energies, 3 runs (8 atoms, 288 k-points, bands at 77 k-points, spin-polarised): 10 to 12 s each on 16 vCPUs (AMD EPYC), summing to 33 s.", "Together these used 35 vCPU-minutes."]}}